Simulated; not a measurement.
{"formula": "Zn2GaO2N", "space_group": "Cmc2_1", "property": "point defect", "of": {"defect": "F on O's site"}, "method": {"name": "HSE06 supercell at one k-point, with the atoms held where r²SCAN left them after a search in PBEsol, and corrected for its size", "program": "VASP 6.6.1, with our DFT code for the band gap and the permittivities, and pydefect 0.10.1 for the correction", "known_error": "Twenty donors' levels were 0.13 eV from measured ones on average, but the eight deeper than 0.1 eV were 0.3 off and the worst 1.2."}, "notes": ["Charges from +1 to −1 were calculated, in a supercell of 72 atoms whose images lie 9.6 Å apart. There, at one mean-value k-point, away from Γ, VASP relaxed eleven defect structures with PBEsol, and then, with r²SCAN, the best at each charge that the defect held. A relaxation stops, often at its first step in the second functional, once it is predicted to gain under 4 meV more in the first or 8 meV in the second, and that gain is counted. One that runs out of steps may have up to 50 meV left. The size correction (after Kumagai and Oba) uses a static permittivity of 9.2 to 10.6 by axis.", "Only the nearest neighbours are listed, so longer bonds may be left out.", "The remaining notes are on the crystal's structure and ground state.", "The gap of an oxide of Zn, Cd, In or tetravalent Sn in r²SCAN is often half the real one."], "caution": "Some of these results are doubtful; see the notes after them.", "values": {"host_band_gap_eV": 2.64, "stable_charges": [1, 0], "transition_levels": [{"charges": "+1/0", "above_valence_band_eV": 2.61, "below_conduction_band_eV": 0.03, "kind": "shallow donor"}]}, "structure": {"cell": {"a": 9.607, "b": 5.59, "c": 5.229}, "sites": [["Zn", "8b", 0.1613, 0.1707, 0], ["Ga", "4a", 0, 0.3443, 0.4941], ["O", "8b", 0.1602, 0.1729, 0.6118], ["N", "4a", 0, 0.3433, 0.1331]], "relaxed_in": "r²SCAN", "starting_structure": "a calculated one from the Alexandria database"}, "ground_state": {"method": "r²SCAN", "program": "our DFT code", "energy_above_hull_meV_per_atom": 18, "magnetic_order": "none"}, "notes_on_the_results": {"notes": ["VASP then ran HSE06 on two of the defect's structures and on the perfect cell, with the atoms held. Those are the states that were stable in r²SCAN or might become so, and the hybrid hasn't tested any other charge. The valence-band top is the perfect cell's highest level, moved by r²SCAN's step from its k-point to the true top, and the gap of 2.6 eV is HSE06's by our DFT code.", "As the Fermi level rises through the gap, the defect's charge goes from +1 to 0. (+1/0) is shallow: no deeper state of its electron was found, and a hydrogen-like model with a calculated band mass of 0.2 free-electron masses binds it by roughly 0.028 eV. No negative state was found to be stable in the gap.", "Counting from the valence-band top, the study from r²SCAN's energies, in the same gap, has (+1/0) shallow, about 0.028 eV from the conduction-band bottom by a hydrogen-like model.", "At a charge of +1, it has 1 Ga at 2.02 Å and 3 Zn at 2.21 to 2.28 Å, where O had 1 Ga at 1.91 Å and 3 Zn at 2.02 Å.", "In HSE06 some of the charge is in a band at a charge of 0, so that state is left out.", "At a charge of −1 the extra electrons spread widely from each of the search's usual starting structures that settled in PBEsol, whose conduction band lies too low. So four distorted starting structures were relaxed again at a k-point where that band lies 1.26 eV higher. The lowest structure that kept those electrons localised was relaxed in r²SCAN at the usual k-point, and kept them there too.", "These further numbers aren't settled. A state at a charge of 0 isn't counted, since some of the charge is in a band. If it is counted, then by HSE06's own states, at +1 and 0, (+1/0) lies 0.53 eV inside the conduction band. The energy of so spread an electron depends on the cell. At its one k-point, the perfect crystal's lowest empty level lies 0.96 eV above the conduction-band bottom, and the electron gains up to 0.16 eV by exchange with itself.", "A shallow level's depth isn't the hybrid's own, since the model takes its mass and permittivity from the study in r²SCAN. HSE06 often makes so wide a gap too narrow, by a few tenths of an eV or, in the widest, by over 2 eV, so levels may lie further from one edge or both than is given, and one just inside the true gap may be missed."]}, "run_times": {"this_property": ["Our DFT code, r²SCAN single point (12 atoms, 72 k-points): 18 s on 4 vCPUs (AMD EPYC 7R43).", "Our DFT code, HSE06 single point (12 atoms, 64 k-points): 21 s on 16 vCPUs (AMD EPYC).", "Our DFT code, r²SCAN single point with band energies (12 atoms, 126 k-points, bands at 4 k-points): 10 s on 4 vCPUs (Intel Xeon Platinum 8375C).", "Our DFT code, r²SCAN DFPT Γ-point phonons, permittivity and Born charges with their ground state (12 atoms, 5×5×5 k-mesh, further k-points of its own for the field's response): 4.1 min on 4 vCPUs (Intel Xeon Platinum 8488C).", "pydefect, finite-size charge corrections, 12 runs: 2 to 3 s each on 4 vCPUs (AMD EPYC), summing to 30 s.", "Its runs, timed or not, include those on the perfect crystal, and the semilocal search for the defect's structures."]}}